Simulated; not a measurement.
{"formula": "K2Ti2S5", "space_group": "C2/c", "property": "refractive index and optical absorption", "method": {"name": "r²SCAN by independent particles, moved to HSE06's gap, without excitons, local fields, phonons or spin–orbit coupling", "program": "dft", "known_error": "In our tests on 54 crystals with direct gaps over 1.2 eV, it missed the refractive index measured below the gap by 3% on average, while Abbe numbers were about a quarter too high, and absorption near the edge was often only half the measured."}, "notes": ["The onsets share the error of HSE06's gap. In our tests on 150 semiconductors to which it gave 1 to 4 eV, HSE06 missed the measured gap by 0.3 eV on average, and was up to about 1 eV too narrow in ionic ones.", "Coordinates of k are in the reciprocal axes of the conventional cell.", "The remaining notes are on the crystal's structure and ground state.", "The gap in r²SCAN is typically 20 to 30% too narrow, by our tests."], "structure": {"cell": {"a": 10.448, "b": 7.449, "c": 11.816, "beta": 108.03}, "sites": [["K", "8f", 0.2135, 0.161, 0.3122], ["Ti", "8f", 0.0959, 0.3478, 0.9414], ["S", "4e", 0, 0.787, 0.25], ["S", "8f", 0.0165, 0.3738, 0.1078], ["S", "8f", 0.1934, 0.0558, 0.0352]], "relaxed_in": "r²SCAN", "starting_structure": "a calculated one from the Open Quantum Materials Database"}, "values": {"refractive_index_at_long_wavelengths": 2.49, "electronic_permittivity": 6.18, "refractive_index_at_589_nm": 2.89, "refractive_index_at_589_nm_by_polarisation": {"nearly perpendicular to the ab plane": 2.76, "along b": 2.79, "at 3° from a": 3.11}, "birefringence_at_long_wavelengths": 0.166, "birefringence_at_589_nm": 0.349, "abbe_number": null, "onset_of_direct_absorption_at_1_per_μm_eV": 2.42, "onset_above_band_gap_eV": 0.25, "onset_of_direct_absorption_at_10_per_μm_eV": 2.57, "direct_absorption_at_589_nm_per_μm": 0, "efficiency_of_an_ideal_solar_cell_0.5_μm_thick_by_direct_absorption_percent": 12.4}, "ground_state": {"method": "r²SCAN", "program": "dft", "energy_above_hull_meV_per_atom": 26, "magnetic_order": "none"}, "notes_on_the_results": {"notes": ["Every transition is moved up by 0.70 eV, which makes the least direct gap 2.39 eV, as in HSE06. The band gap in HSE06 is 2.17 eV, and without phonons nothing is absorbed between the two.", "The transition across r²SCAN's least direct gap, at the zone-boundary point k = (1, 0, 0), is forbidden or nearly so: its Kane energy 2|p|²/m is under 0.01 eV. The first transition at that point whose mean Kane energy is 1 eV or more lies 2.11 eV higher.", "Some polarisation reaches 1 per μm at 2.40 eV, and at 2.53 eV all of them do, a spread of 0.12 eV. The first polarisation lies at 14° from a and the last at 40° from c, 82° apart.", "Up to 9 eV, the mean ε₂, smoothed by 0.1 eV, has peaks of 7.5 at 2.8 eV, 8.0 at 5.3 eV and 3.4 at 7.9 eV.", "The mean index rises by 0.9151 from 656 to 486 nm, for an Abbe number of 2.1, which doesn't count, since the crystal absorbs at or near those wavelengths.", "Sunlight (AM1.5G) offers 11.2 mA/cm² above the band gap of 2.17 eV, of which a film 500 nm thick on a mirror, with no reflection at its front, absorbs 7.3 by direct transitions. With only the radiative loss of a perfect absorber with that gap, a film's efficiency would be 12.4%."]}, "run_times": {"this_property": ["HSE06 single point with band energies (18 atoms, 42 k-points, bands at 6 k-points): 34 s on 32 vCPUs (Intel Xeon).", "r²SCAN single point with independent-particle optics (18 atoms, 48 k-points, 24-point k-mesh for the optics, 173 bands, k·p interpolation between the k-points): 1.7 min on 4 vCPUs (Intel Xeon).", "r²SCAN single point with independent-particle optics (18 atoms, 48 k-points, 1 k-point for the optics, 52 empty bands): 32 s on 4 vCPUs (Intel Xeon).", "Together these used 27 vCPU-minutes."]}}